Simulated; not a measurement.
{"molecule": "CFClI", "what": "The cross section and rate for the ionisation of chlorofluoroiodomethyl radical by electrons, with its polarisability, in the gas", "formula": "CClFI", "about": "Each species is calculated as one molecule in vacuum, in its lowest form found. Molecules are chosen to fill series, and some have never been made.", "series": ["The ions of CClIX, in the gas", "The ions of CFIX, in the gas", "The ions of CFClX, in the gas", "The ions of CFₙClI, in the gas", "The ions of CFClₙI, in the gas", "The ions of CFClIₙ, in the gas"], "method": {"structure": "The lowest form found of the neutral, a doublet, from starts that the learned potential OrbMol-v2 proposed. It was relaxed in ωB97X-D3(BJ), in PySCF.", "cross_section": "The binary-encounter-Bethe (BEB) model of Kim and Rudd (Phys. Rev. A 50, 3954), a formula with no fitted constant, on the binding and kinetic energies of Hartree–Fock orbitals from PySCF 2.15.1. Those are in def2-TZVP. The level with the largest share (77%) of the orbital that ωB97X-D3(BJ)'s ion lacks is moved to ωB97M-V's vertical ionisation energy, as is any that lies above that, and the others keep Hartree–Fock's energies, which are often too deep. The rates depend strongly on those levels, so they're rougher than the peak. It's the total over all the ions that a collision gives, but leaves out excitation followed by autoionisation. Orbitals of like energies are listed together. Atoms beyond Ne have that basis uncontracted, and SBKJC core potentials, after Huo and Kim (Chem. Phys. Lett. 319, 576). Ionisation from those cores is left out.", "on_G₀W₀'s_levels": "The same sum, on ωB97X-D3(BJ)'s orbitals in that basis, with their binding energies from PySCF's G₀W₀ (density-fitted, by analytic continuation), and with no level moved. Each estimates a band of the photoelectron spectrum, without spin–orbit coupling, though beyond about 20 eV a real band often breaks up into satellites. Levels that DFT puts deeper than 40 eV only keep DFT's energies, and are marked so. A level's make-up is Löwdin's, in the free atoms' orbitals. Each spin has levels of its own, which only roughly stand for the ion's multiplets.", "dipole_and_polarisability": "ωB97M-V without its VV10 term, in PySCF, with all electrons in x2c-TZVPPall and diffuse functions. The polarisability is the electronic part alone, from the dipole in small static fields."}, "checks_against_measurements": ["On 13 measured peak cross sections of main-group molecules (etchants, CO2 and halides of Si, Ga, Ge and Sn), BEB on Hartree–Fock's levels is off by a mean of 1.54 Å² (20.6%), and it misses the limits that were set beforehand (20% in values, 50% in their differences, and 85% of those with the right sign). Its mean signed error is -9.8%, and its largest is 3.71 Å². Its differences between related molecules are 38% off, and 10 of the 11 that are clearly not zero have the right sign. On those 13, BEB on G₀W₀'s levels is off by 22.7%, and misses the limits too. On 7 more (alcohols, oxides of nitrogen and C2H2), which are too few to judge, the two are off by 12.5% and 20.6%, or 16.1% and 19.5% with a rough value for SiMe4.", "The rates, and the cross sections away from the peak, aren't checked.", "On 240 measured photoelectron bands up to 20 eV, of 50 small closed-shell molecules with no metal (matched in order), G₀W₀ is off by a mean of 0.24 eV (1.6%) and at most 1.0 eV, which passes the limit of 3% that was set beforehand. On 58 measured first bands of closed shells, many with heavy atoms, G₀W₀ is off by a mean of 0.15 eV (1.3%) and at most 0.5 eV, which passes the limit of 3% that was set beforehand. Radicals' aren't checked.", "On 16 measured polarisabilities (of hydrides, halides, three metallocenes and OsO4), ωB97M-V is off by a mean of 0.31 Å³ (3.6%), which passes the limit of 6% that was set beforehand, as do its trends. It had no case like this one, so this counts as unchecked."], "vertical_ionisation_energy_eV": {"ωB97M-V": 8.57, "PBE0-D3(BJ)": 8.68, "r²SCAN-D4": 8.6, "B2GP-PLYP-D3(BJ)": 8.58, "CCSD(T)": 8.56}, "Hartree–Fock_orbitals_[binding_eV,kinetic_eV,electrons]": [[10.0, 28.3, 1, "moved to the ionisation energy"], [10.8, 14.9, 3], [11.7, 26.0, 1], [13.2, 26.4, 1], [13.4, 26.5, 1], [13.7, 25.9, 1], [14.5, 34.1, 1], [14.9, 39.0, 1], [15.2, 36.3, 1], [18.3, 41.6, 1], [19.2, 47.6, 1], [19.3, 76.1, 1], [20.2, 70.7, 2], [20.8, 72.8, 1], [23.1, 61.7, 1], [23.7, 49.8, 1], [26.2, 21.7, 1], [26.9, 27.7, 1], [31.9, 20.4, 1], [32.4, 23.3, 1], [45.5, 100.0, 2], [310.9, 436.4, 2], [717.0, 1013.4, 2]], "BEB_cross_section_Å²": {"10 eV": 0.15, "12 eV": 0.652, "15 eV": 1.94, "20 eV": 4.16, "30 eV": 7.24, "50 eV": 9.69, "70 eV": 10.2, "100 eV": 9.81, "200 eV": 7.73, "500 eV": 4.53, "1000 eV": 2.74}, "its_peak": {"eV": 72, "Å²": 10.2}, "BEB_rate_coefficient_for_Maxwellian_electrons_m³_per_s": {"kT = 2 eV": {"value": 3.5e-16, "with_the_methods'_highest_and_lowest_ionisation_energies": [3.4e-16, 3.5e-16]}, "kT = 3 eV": {"value": 2.6e-15, "with_the_methods'_highest_and_lowest_ionisation_energies": [2.6e-15, 2.6e-15]}, "kT = 5 eV": {"value": 1.6e-14, "with_the_methods'_highest_and_lowest_ionisation_energies": [1.5e-14, 1.6e-14]}, "kT = 10 eV": {"value": 7.5e-14, "with_the_methods'_highest_and_lowest_ionisation_energies": [7.5e-14, 7.5e-14]}}, "on_G₀W₀'s_levels": {"G₀W₀_levels_[binding_eV,kinetic_eV,electrons,make-up]": [[8.9, 39.4, 1, "37% C 2p, 31% I 5p"], [10.5, 16.0, 3, "89% I 5p"], [11.0, 20.6, 1, "71% I 5p"], [12.7, 26.9, 2, "76% Cl 3p"], [13.0, 32.0, 1, "73% Cl 3p"], [13.6, 45.3, 2, "38% Cl 3p, 29% F 2p"], [13.9, 40.9, 1, "47% Cl 3p, 24% F 2p"], [16.8, 66.7, 1, "68% F 2p"], [17.2, 55.5, 2, "49% F 2p"], [17.7, 67.8, 1, "69% F 2p, 23% C 2p"], [17.9, 54.0, 2, "43% F 2p, 28% Cl 3p"], [21.0, 61.2, 2, "45% F 2p"], [23.0, 18.4, 1, "62% I 5s"], [23.3, 20.3, 1, "57% I 5s"], [27.4, 22.3, 2, "64% Cl 3s"], [39.0, 99.5, 2, "77% F 2s"], [284.6, 435.9, 2, "100% C 1s", "DFT's"], [675.3, 1012.8, 2, "100% F 1s", "DFT's"]], "BEB_cross_section_Å²": {"10 eV": 0.0852, "12 eV": 0.677, "15 eV": 2.15, "20 eV": 4.59, "30 eV": 7.99, "50 eV": 10.7, "70 eV": 11.1, "100 eV": 10.7, "200 eV": 8.44, "500 eV": 4.93, "1000 eV": 2.99}, "its_peak": {"eV": 70, "Å²": 11.1}, "BEB_rate_coefficient_for_Maxwellian_electrons_m³_per_s": {"kT = 2 eV": 3.6e-16, "kT = 3 eV": 2.8e-15, "kT = 5 eV": 1.7e-14, "kT = 10 eV": 8.2e-14}, "agreement": "Its first level, at 8.89 eV, is 3% above ωB97M-V's vertical ionisation energy without its spin–orbit shift. Its peak is 10% above that on Hartree–Fock's levels, and its rate at kT = 3 eV is 6% above theirs."}, "in_ωB97M-V": {"dipole_moment_D": 0.75, "mean_polarisability_Å³": 9.46}, "atoms_in_ωB97X-D3(BJ)_Å": "C 0.000 0.000 0.000; F 0.851 -0.705 -0.738; Cl 0.291 1.680 -0.066; I -0.459 -0.851 1.833", "run_times": ["ωB97X-D3(BJ) relaxations of a neutral species, with its vibrations, and its single points in four functionals and with spin–orbit coupling, and its ions at that structure, its Hartree–Fock orbitals and its dipole in small fields, in PySCF (4 atoms): 237 s on 4 vCPUs (AMD EPYC).", "ωB97X-D3(BJ) single points of a neutral and its cation, with the neutral's Hartree–Fock orbitals and G0W0 levels, in PySCF (4 atoms): 55 s on 4 vCPUs (AMD EPYC)."]}